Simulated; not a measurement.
{"formula": "C4H3CuI2N2", "space_group": "P2_1/c", "property": "relaxed structure and formation energy", "method": {"name": "r²SCAN+rVV10", "program": "dft", "known_error": "On molecular and organic crystals with hydrogen in our tests, none with a Hubbard U, it put 14 formation energies 0.1 eV per atom below their measured enthalpies, and made volumes 5% too small, on average. Its competing phases and elements may have used any of our builds. Put on one zero, their energies agreed within 0.13 meV per atom in nine of ten, but about one magnetic run in fifty ended in another state."}, "notes": ["The values with spin–orbit coupling rest on a further run, with no atom moved. All the others leave it out.", "The hull is built from a list of measured and predicted phases of these elements, in the same method. Most of those were relaxed by a learned potential and then loosely by DFT, which in a few left the potential's cell as it was.", "In our tests the cohesive energies of 22 transition metals missed by 0.4 eV per atom on average, and a compound carries its elements' errors in proportion.", "The formation energy leaves out zero-point energy, which matters with so much hydrogen.", "An organic compound can lie far above the hull and still keep, since its bonds change only over high barriers.", "The groups are judged by their atoms' distances, and leave out bonds to metals.", "A label such as C1 counts that element's sites, in the structure's order.", "The formation energy is relative to fcc Cu, graphite, N₂ molecules, H₂ molecules and solid I₂.", "Another structure of this formula may hold other molecules, as an isomer does, and then isn't a form of the same compound.", "r²SCAN binds monovalent Cu in halides too weakly against divalent Cu and the metal, by 0.3 to 0.5 eV for each Cu atom in our tests against measurement. So it makes the real CuCl, CuBr and CuI unstable, and halides with less Cu too stable.", "r²SCAN+rVV10 puts Cu's and Ag's filled d levels too high, so such a compound's gap is typically 0.6 to 1.1 eV too narrow, and can close."], "values": {"formation_energy_eV_per_atom": 0.052, "energy_above_hull_meV_per_atom": 284, "cohesive_energy_eV_per_atom": 4.49, "band_gap_eV": 0.99, "gap_is_direct": false, "least_direct_gap_eV": 1.12, "density_g_per_cm3": 3.53, "volume_Å3_per_atom": 15.55, "magnetic_order": "none", "formation_energy_with_spin_orbit_eV_per_atom": 0.056, "band_gap_with_spin_orbit_eV": 0.93, "least_direct_gap_with_spin_orbit_eV": 1.07, "covalent_groups_of_non_metals_per_formula_unit": {"C4H3IN2": 1}, "dimensions_of_bonding": 2, "is_polar": false, "nearest_neighbours_Å": {"C–H": 1.08, "C–N": 1.34, "Cu–N": 1.96, "C–I": 2.1, "Cu–I": 2.68}, "neighbours": {"Cu": "2 N at 1.96 and 1.97 Å (142° apart) and 2 I at 2.68 and 2.69 Å [CuN₂I₂, with angles of 100 to 142°; 1 more I at 3.49 Å]", "C1, C2 and C4": "1 H at 1.08 Å, 1 N at 1.34 to 1.35 Å and 1 C at 1.38 to 1.39 Å (N–C–C 122°)", "C3": "1 N at 1.34 Å, 1 C at 1.39 Å (N–C–C 122°) and 1 I at 2.10 Å", "N1 and N2": "2 C at 1.34 to 1.35 Å (116° apart) and 1 Cu at 1.96 to 1.97 Å", "H1, H2 and H3": "1 C at 1.08 Å", "I1": "1 C at 2.10 Å", "I2": "2 Cu at 2.68 and 2.69 Å (102° apart)"}, "shortest_distances_of_other_pairs_Å": {"Cu–C": 2.88}, "lowest_mixture_of_other_formulas": [{"formula": "NH4I", "space_group": "P4/nmm", "share_of_atoms": 0.375, "formation_energy_eV_per_atom": -0.499, "structure_is_from": "the Materials Project"}, {"formula": "C", "share_of_atoms": 0.333}, {"formula": "Cu4I5", "space_group": "I-4", "share_of_atoms": 0.188, "formation_energy_eV_per_atom": -0.215, "structure_is_from": "OQMD"}, {"formula": "N2", "space_group": "P4_2/mnm", "share_of_atoms": 0.104, "formation_energy_eV_per_atom": -0.047, "structure_is_from": "the Materials Project"}], "energy_above_that_mixture_meV_per_atom": 284}, "measured": ["Measured at an unlisted temperature: a = 4.268 Å, b = 13.942 Å, c = 13.017 Å and β = 92.64° (Näther et al., Inorganic Chemistry, 2003; COD 4313430). The relaxed volume is 3.5% smaller. In the measured cell, the relaxed fractional coordinates put every atom but H within 0.12 Å of its measured place, and every H within 0.21 Å. A measured place of H is often rough, above all where it was found with X-rays, which hardly see H and put it too near the atom that it is bonded to.", "Measured: volume 16.12 Å³/atom (293 K, diffraction)."], "structure": {"cell": {"a": 4.171, "b": 13.931, "c": 12.872, "beta": 93.82}, "sites": [["Cu", "4e", 0.0021, 0.1789, 0.1753], ["C", "4e", 0.1093, 0.6939, 0.6503], ["C", "4e", 0.1266, 0.6696, 0.547], ["C", "4e", 0.1131, 0.189, 0.5014], ["C", "4e", 0.134, 0.1647, 0.3976], ["N", "4e", 0.0157, 0.7279, 0.4689], ["N", "4e", 0.0224, 0.223, 0.3204], ["H", "4e", 0.2002, 0.6454, 0.711], ["H", "4e", 0.2304, 0.6019, 0.5251], ["H", "4e", 0.2406, 0.0974, 0.3753], ["I", "4e", 0.2793, 0.0922, 0.6182], ["I", "4e", 0.4991, 0.5575, 0.3287]], "relaxed_in": "r²SCAN+rVV10", "before_relaxation": {"source": "a measured one from the Crystallography Open Database", "space_group": "P2_1/c", "cell": {"a": 4.268, "b": 13.942, "c": 13.017, "beta": 92.64}, "sites": [["Cu", "4e", 0.0127, 0.1712, 0.1754], ["C", "4e", 0.0965, 0.6946, 0.6498], ["C", "4e", 0.1086, 0.668, 0.5473], ["C", "4e", 0.1206, 0.1911, 0.5007], ["C", "4e", 0.1329, 0.1648, 0.3976], ["N", "4e", 0.0006, 0.7253, 0.4709], ["N", "4e", 0.024, 0.2221, 0.3219], ["H", "4e", 0.1754, 0.6528, 0.7003], ["H", "4e", 0.194, 0.6088, 0.5312], ["H", "4e", 0.2191, 0.1059, 0.3811], ["I", "4e", 0.2842, 0.0963, 0.6157], ["I", "4e", 0.4881, 0.5538, 0.3271]]}}, "notes_on_the_results": {"notes": ["DFT reaches this structure both by itself and after a learned potential has taken the relaxation's first steps. No distortion of lower symmetry was looked for, except any that an order of spins or orbitals brings, so the crystal may be unstable against one.", "Through its 2 N and 2 I, Cu shares corners with 2 Cu (Cu–I–Cu 102°). That count leaves out C.", "The strongest bonds, judged by their lengths, form layers, and the shortest contact between those is H–I at 3.08 Å. Between atoms other than H it is I–I at 3.49 Å.", "Another structure of this formula, a measured one (COD 4313429) in space group P2_12_12_1, lies 15 meV per atom above the crystal.", "The relaxed crystal is itself among the listed phases, and the Materials Project or the COD lists a sample in its space group.", "No lower state came from starting with parallel or opposed spins.", "The band gap is indirect, from a point near k = (0.04, 0, 0.41) to the zone-boundary point k = (0.5, 0, 0). The least direct gap lies at a point near k = (0.16, 0, 0.02). Here k is in the reciprocal axes of the conventional cell."]}, "run_times": {"relaxation_and_ground_state": ["The learned potential PET-MAD, first guess at the structure, which DFT may not use (48 atoms): 27 s on 4 vCPUs (AMD EPYC).", "r²SCAN+rVV10 single point, 7 runs: from 8 s (48 atoms, 12 k-points, light settings) to 21 s (96 atoms, 6 k-points, spin-polarised, light settings) on 16 vCPUs (AMD EPYC), summing to 1.8 min.", "r²SCAN+rVV10 relaxation, 4 runs (48 atoms): from 15 s (10 k-points, 4 steps) to 63 s (24 k-points, 11 steps) on 16 vCPUs (AMD EPYC), summing to 2.0 min.", "r²SCAN+rVV10 single point with band energies, 3 runs (48 atoms, 12 k-points): from 33 s (bands at 56 k-points) to 40 s (bands at 81 k-points) on 16 vCPUs (AMD EPYC), summing to 1.9 min.", "r²SCAN+rVV10+SOC single point with band energies (48 atoms, 10 k-points, bands at 16 k-points): 46 s on 16 vCPUs (AMD EPYC).", "Together these used 1.8 vCPU-hours."]}}